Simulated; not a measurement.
{"formula": "Sr2ScIrO6", "space_group": "C2/m", "property": "magnetocrystalline anisotropy and orbital moments", "method": {"name": "r²SCAN with spin–orbit coupling, by second variation with a local stand-in for r²SCAN's exchange–correlation kernel in the spins' response", "program": "dft", "known_error": "On 20 ferromagnetic metals in our tests, given their measured structures and orders, it had the measured easy direction for 15 and the anisotropy constant within a factor of two for 10, but another order can reverse its sign."}, "notes": ["These values belong to the calculated collinear order, which may well not be the real one, and another order would have others.", "The finest k-mesh has 2,688 points, with 80 empty bands and a smearing of 0.1 eV.", "An element's sites are numbered as they come in the structure.", "The remaining notes are on the crystal's structure and ground state.", "Without a U, r²SCAN can turn an insulating oxide or halide with moments into a metal.", "The magnetic orders were compared without spin–orbit coupling, which is strong on Ir, and can change which is lowest.", "r²SCAN can give a metal moments that are too large, or that the real one lacks, and can choose the wrong order."], "caution": "The crystal's structure or ground state is in some doubt; see the notes after the results.", "structure": {"cell": {"a": 9.757, "b": 5.629, "c": 5.68, "beta": 125.43}, "sites": [["Sr", "4i", 0.2491, 0, 0.746], ["Sc", "2a", 0, 0, 0], ["Ir", "2d", 0, 0.5, 0.5], ["O", "4i", 0.2573, 0, 0.2042], ["O", "8j", 0.0279, 0.2563, 0.2854]], "relaxed_in": "r²SCAN", "starting_structure": "a calculated one from the Materials Project"}, "values": {"anisotropy_constant_MJ_per_m3": null}, "ground_state": {"method": "r²SCAN", "program": "dft", "energy_above_hull_meV_per_atom": 0, "magnetic_order": "ferromagnetic"}, "notes_on_the_results": {"notes": ["None of the figures below is given as a value, since it is an oxide or a halide that comes out as a metal, which is often false and then spoils the anisotropy.", "Spin–orbit coupling is added to the collinear state by second variation. In r²SCAN the spin moments within atomic spheres are Ir 0.84, O1 0.13, O2 0.13 μB. The net spin moment gives μ₀M = 0.18 T.", "The easiest direction comes out as [−0.20 0 1]. Spins along b cost 6.04 meV per magnetic atom more, and along [304], the hardest, 8.89. The barrier between the first two is K = 7.62 MJ/m³, to within about 0.21 from the k-points and their smearing.", "Orbital moments within atomic spheres, in second variation, with the spins along [−0.20 0 1] and then along b, and positive where parallel to the atom's spin: Sc −0.004 and −0.005; Ir 0.223 and 0.195; O1 0.012 and 0.012; O2 0.018 and 0.017 μB.", "The remaining notes are on the crystal's structure and ground state.", "By the formula's charges, its Ir has four 5d electrons, and in an octahedron spin–orbit coupling usually leaves such an ion with no moment (J = 0). So the real crystal may well have no moments on Ir, and no order of them. In our tests K₂OsBr₆ and Ba₂YIrO₆ kept their moments even with the coupling, though both are really non-magnetic (Warzanowski et al., doi:10.1103/PhysRevB.108.125120, 2023; and Hammerath et al., arXiv:1707.06027, 2017)."]}, "run_times": {"this_property": ["r²SCAN single point with force-theorem magnetic anisotropy, 2 runs (10 atoms, 336 k-points, spin-polarised): 27 s and 1.9 min (2,688-point k-mesh for the non-self-consistent bands) on 16 vCPUs (AMD EPYC).", "pymatgen, Ewald sums of magnetic dipoles: 1 s on 4 vCPUs (AMD EPYC).", "Together these used 38 vCPU-minutes."]}}